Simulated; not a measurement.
{"formula": "RaCa2MgSi2O8", "space_group": "P-3", "property": "spin–orbit splittings at the band edges", "method": {"name": "r²SCAN with spin–orbit coupling", "program": "dft", "known_error": "In our tests on 11 semiconductors with no atom heavier than tellurium, r²SCAN's split-off energies were typically 5% under the measured ones (in Carrier and Wei, arXiv:cond-mat/0403409), while its gaps are usually too narrow, and its spin splittings have had only one test against measurement (Sakano et al., arXiv:1205.3005)."}, "notes": ["The bands, and so the gap, were made self-consistent with spin–orbit coupling, with no atom moved.", "The crystal has an inversion, which with time reversal keeps every level twofold, so no band's spins are split.", "Coordinates of k are in the reciprocal axes of the conventional cell.", "The remaining notes are on the crystal's structure and ground state.", "Rough estimates, from structures that learned potentials relaxed, put some other structures of this formula higher, and DFT didn't calculate them.", "Nearly all the compounds of Ra from which the hull is built are copies of like elements' compounds, so a missing competing phase is likelier than usual.", "The gap in r²SCAN is typically 20 to 30% too narrow, by our tests."], "values": {"r²SCAN_gap_without_the_coupling_eV": 5.77, "r²SCAN_gap_with_the_coupling_eV": 5.75, "valence_top_at": "near k = (0.33, 0.33, 0.05)", "conduction_bottom_at": "Γ", "valence_spin_splitting_meV": 0, "valence_spin_splitting_coefficient_α_eV_Å": 0, "conduction_spin_splitting_meV": 0, "conduction_spin_splitting_coefficient_α_eV_Å": 0}, "structure": {"cell": {"a": 5.46, "c": 6.856}, "sites": [["Ra", "1a", 0, 0, 0], ["Ca", "2d", "1/3", "2/3", 0.3391], ["Mg", "1b", 0, 0, 0.5], ["Si", "2d", "1/3", "2/3", 0.7684], ["O", "2d", "1/3", "2/3", 1.0029], ["O", "6g", 0.1134, 0.3573, 0.6713]], "relaxed_in": "r²SCAN", "starting_structure": "a guess, made by putting other elements into another crystal's structure, with its cell estimated from like compounds, by learned potentials and a fit to DFT's volumes"}, "ground_state": {"method": "r²SCAN", "program": "dft", "energy_above_hull_meV_per_atom": 0, "magnetic_order": "none"}, "notes_on_the_results": {"notes": ["Without the coupling, neither edge is a threefold level that lies clear of the other bands, so no split-off energy is given."]}, "run_times": {"this_property": ["r²SCAN+SOC single point with band energies (14 atoms, 72 k-points, with a search for the band edges over many further k-points): 2.8 min on 16 vCPUs (Intel Xeon)."]}}